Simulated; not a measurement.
{"formula": "Eu2PdH4", "space_group": "Pnma", "property": "magnetic ordering temperature, exchange couplings and magnons", "method": {"name": "r²SCAN+U (U = 5.4 eV on Eu) linear response, with a classical Monte Carlo", "program": "The DFT code and UppASD 6.0.2", "known_error": "It gave 0.5 to 2.9 times the measured one, and came within a quarter for none."}, "notes": ["These values belong to the calculated collinear order, which may well not be the real one, and another order would have others.", "The spins are turned slightly, with all the electrons free to relax, and the energy is mapped on E = −Σ J e·e over pairs of unit vectors, so a positive J favours parallel spins.", "The model leaves out anisotropy, which can hold a collinear order against a small gain.", "The Curie–Weiss temperature is much rougher than an ordering temperature, and can have the wrong sign where couplings compete.", "A coupling's neighbours are the number of such pairs that an atom of its first site has, on average.", "With the same couplings, quantum spins S would have mean-field and Curie–Weiss temperatures (S + 1)/S times as large as these classical ones.", "The model leaves out the spins' dipolar energy, which matters where they order at a few kelvin.", "With a U the couplings and magnons may still be too strong. Classical spins order too low, which can hide that in the temperature.", "An element's sites are numbered as they come in the structure.", "The remaining notes are on the crystal's structure and ground state.", "r²SCAN can make the volume of a compound of divalent Eu 5% too small.", "r²SCAN puts europium's filled 4f states too high, so the real gap may be much wider than r²SCAN's.", "r²SCAN can choose the wrong magnetic order, or give one to a crystal that really has none."], "caution": "Some of these results are doubtful; see the notes after them.", "structure": {"cell": {"a": 7.444, "b": 5.382, "c": 9.489}, "sites": [["Eu", "4c", 0.0093, 0.25, 0.1692], ["Eu", "4c", 0.3505, 0.25, 0.9092], ["Pd", "4c", 0.2612, 0.25, 0.5853], ["H", "4c", 0.173, 0.25, 0.4071], ["H", "4c", 0.4989, 0.25, 0.6024], ["H", "8d", 0.1758, 0.5257, 0.6571]], "relaxed_in": "r²SCAN", "starting_structure": "a measured one, of the deuterated compound, from the Crystallography Open Database"}, "values": {"curie_temperature_K": null, "mean_field_temperature_K": null, "curie_weiss_temperature_K": 25, "model_keeps_the_order": false, "magnon_bandwidth_meV": null, "mean_spins_with_what_they_induce_μB": {"Eu1": 7.0, "Eu2": 7.0}, "chief_couplings": [{"pair": "Eu1–Eu2", "distance_Å": 3.54, "neighbours": 1, "J_meV": 2.62}, {"pair": "Eu1–Eu2", "distance_Å": 3.68, "neighbours": 2, "J_meV": 2.51}, {"pair": "Eu1–Eu2", "distance_Å": 3.87, "neighbours": 2, "J_meV": 0.86}, {"pair": "Eu1–Eu2", "distance_Å": 4.17, "neighbours": 1, "J_meV": -0.42}, {"pair": "Eu1–Eu2", "distance_Å": 7.47, "neighbours": 1, "J_meV": -0.77}, {"pair": "Eu2–Eu2", "distance_Å": 3.89, "neighbours": 2, "J_meV": 1.15}, {"pair": "Eu1–Eu1", "distance_Å": 4.03, "neighbours": 2, "J_meV": -0.52}, {"pair": "Eu1–Eu1", "distance_Å": 4.19, "neighbours": 2, "J_meV": -0.44}]}, "ground_state": {"method": "r²SCAN", "program": "dft", "energy_above_hull_meV_per_atom": 26, "magnetic_order": "ferromagnetic"}, "notes_on_the_results": {"notes": ["Europium's couplings are weak, so they can be sensitive to the PAW data, to the U, and to the orbitals on which that acts, which here are orthogonalised pseudo-atomic ones.", "In this calculation it is an insulator.", "All of one atom's couplings add up to: Eu1 +4.38, Eu2 +8.37 meV. The model fades them out between 7 and 14 Å, and each sum is of the faded ones, though the chief couplings are given whole. Couplings that aren't listed change these sums markedly.", "Cooled in UppASD, the model ends in a spiral with a period of about 17 Å, 0.71 meV per spin below this order. That gain is 18.1% of the cooled state's energy. In that state the Eu1–Eu2 pairs at 3.87 Å that are parallel in this order have a mean cosine of +0.22, and the Eu2–Eu2 pairs at 3.89 Å that are parallel in this order have a mean cosine of −0.05.", "In a classical Monte Carlo (UppASD) the cooled state orders at 13 K, against 30 K in mean field. Since that state isn't the collinear order that was calculated, neither of its temperatures is given as a value. Couplings from small turns may not hold so far from the calculated order, so they suggest only that turning some spins would lower it.", "The response is on a k-mesh of 64 points, with a smearing of 0.05 eV."]}, "run_times": {"this_property": ["r²SCAN+U single point (28 atoms, 54 k-points, spin-polarised, light settings): 13 s on 16 vCPUs (AMD EPYC).", "r²SCAN+U single point with exchange couplings (28 atoms, 64 k-points, spin-polarised): 14 min on 16 vCPUs (Intel Xeon).", "UppASD, classical Heisenberg Monte Carlo temperature scan with the model's ground state (8 spins and 984 couplings per cell, supercells of some thousands of spins): 4.3 min on 2 vCPUs (AMD EPYC).", "Together these used 3.9 vCPU-hours."]}}